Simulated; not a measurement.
{"formula": "LaIrIn2Te", "space_group": "P4/mmm", "property": "Bader charges", "method": {"name": "r²SCAN+rVV10, with Bader's analysis of the density", "program": "our DFT code", "known_error": "In our tests on over 100 crystals, our DFT code's and VASP's mean charges of an element differed by 0.01 e in the median, and by about 0.3 e at most, in perchlorates, where our DFT code's match a calculation with all the electrons."}, "notes": ["A Bader charge is not an oxidation state: in a salt it's usually smaller, and in an alloy it also counts how the atoms share the space.", "Our own script averages the atoms' charges, and gives any maximum of the density on a bond between two like atoms of a non-metal or metalloid to those atoms.", "Electrons between the atoms, as in an electride, count as an atom's unless the density has a maximum there.", "The values leave out spin–orbit coupling."], "values": {"mean_charges_e": {"La": 1.57, "Ir": -1.47, "In": 0.52, "Te": -1.15}, "mean_basin_volumes_Å3": {"La": 23.8, "Ir": 25.8, "In": 24.1, "Te": 45.7}}, "structure": {"cell": {"a": 5.135, "c": 5.441}, "sites": [["La", "1a", 0, 0, 0], ["Ir", "1b", 0, 0, 0.5], ["In", "2e", 0, 0.5, 0.5], ["Te", "1c", 0.5, 0.5, 0]], "relaxed_in": "r²SCAN+rVV10", "starting_structure": "a calculated one from the Alexandria database"}, "ground_state": {"method": "r²SCAN+rVV10", "program": "our DFT code", "energy_above_hull_meV_per_atom": 95, "magnetic_order": "none"}, "run_times": {"this_property": ["Our DFT code, r²SCAN+rVV10 single point with Bader charges (5 atoms, 588 k-points): 18 s on 4 vCPUs (AMD EPYC)."]}}